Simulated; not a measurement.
{"step": "cyclo[C(C)CHCHCHCH]* + O* → cyclo[C(C)CCHCHCH]* + OH*", "face": "Ir(211)", "about": "Part of a network of reactions for the thermal atomic layer deposition of Ir on itself. The slab was cut from the crystal at rev-vdW-DF2's lattice (a = 3.859 Å), and is 8.5 Å thick, with its lowest 50% of atoms held. It has (111) terraces three atoms wide, between (100) steps. In rev-vdW-DF2's tests of this slab with Cl, CO and an adatom, a finer k-mesh than the energies' moved an energy of adsorption by up to 0.008 eV (0.4%), a wider cell (where the site was the same) by 0.009 eV (0.5%), and more held layers by 0.02 eV (1.2%), where the percentages are of those energies' mean size.", "method": "Plane-wave PAW DFT in our DFT code. rev-vdW-DF2 made the structures and vibrations, from starts that learned potentials proposed, and r²SCAN+rVV10, optB88-vdW and RPBE are single points on those structures. optB88-vdW is close kin to rev-vdW-DF2, so their agreement shows little, and RPBE has no dispersion, so it binds large fragments too weakly. A star marks what is adsorbed. Each fragment is alone in its cell on a clean face, where a film that grows is crowded and rough. Energies are electronic, with no zero-point energy unless they say so. The slab is Ir72, with its lowest 36 atoms held, in a cell of 1.09 nm² by 25 Å, with a dipole correction. Its k-mesh is 2×2 shifted for structures and 3×3 shifted for energies, which are extrapolated from a Gaussian smearing of 0.2 eV. Each energy had a search for lower electronic states. rev-vdW-DF2's also tested for a magnet, and the other methods have spin only where it found one. Wavenumbers are with the slab held still, so by the reduced mass the stretch of a bond to one of its atoms is too low, by up to about half where that atom is much the lighter. Reactants and products are each at their lowest found, and apart, from runs that aren't among those timed here. Atoms count as bonded within 1.22 times the sum of their covalent radii plus 0.1 Å, and hollows of different stacking aren't told apart.", "search": "The learned potential PET-MAD began 18 scans and 40 guesses with the bonds half made, and refined the lowest, which it also tried at 24 other places. Another learned potential climbed from 32 copies of the lowest tops. DFT tried 2 of the lowest paths, and a lower one may exist. Moves between sites and conformers are taken to be faster than the step. One calculator jumped between all these structures, which is the likely cause of any warning on its trajectory's energy.", "known_errors": ["Against 15 barriers of small molecules on Ru, Rh, Ir and NiAl, derived from measurements (three are those of functionals that match molecular beams, one of them RPBE), the mean absolute error was 0.41 eV (46% of the mean size) in rev-vdW-DF2, 0.50 (55%) in r²SCAN+rVV10, 0.35 (39%) in optB88-vdW and 0.16 (18%) in RPBE. On average rev-vdW-DF2 put the 7 from the gas 0.56 eV (77%) too low, the 5 splittings on the surface 0.29 eV (31%) too low and the 3 recombinations 0.28 eV (22%) too high. In rev-vdW-DF2, 29 differences between them of over 0.2 eV (0.87 on average) were 58% off, and 86% had the right sign. So rev-vdW-DF2 missed our pass mark (0.2 eV and 25%, with differences under 50% off and 85% right in sign). RPBE met it. Trends between faces are barely tested. No measured case had a halogen, a precursor or a large ligand, or was on Mo or a silicide.", "A random 162 steps were searched again on PET-MAD alone, about three times as hard and from another seed. In rev-vdW-DF2 its top was over 0.1 eV lower (about 14% of a typical barrier) in 24, and that much higher in 11. Only 10 of the lower ones were converged saddles that lead to the products, and those were at most 0.5 eV lower.", "As a test of the program alone, VASP made r²SCAN+rVV10 single points on the same structures for 1099 steps of smaller fragments without spin. Its barriers differed from our DFT code's by a mean 0.004 eV (0.6% of their mean size), and by at most 0.03."], "outcome": "The top is a saddle that was converged on DFT's forces, with a negative curvature along its mode. DFT relaxations from its two sides gave the structures before and after it. Those could stop at 0.05 eV/Å, so either may be a shelf and no true minimum.", "top_above_the_reactants_eV": {"rev-vdW-DF2": 1.63, "r²SCAN+rVV10": 1.73, "optB88-vdW": 1.66, "RPBE": 1.63, "range": "0.10 eV, 6% of their mean size (0.10 eV without RPBE)"}, "reaction_energy_eV": {"rev-vdW-DF2": 0.25, "r²SCAN+rVV10": 0.08, "optB88-vdW": 0.26, "RPBE": 0.25, "range": "0.18 eV, 86% of their mean size (0.18 eV without RPBE)", "signs": "agree"}, "rates": {"about": "By transition-state theory, at kT/h over the highest in free energy of the top and the two sides, with no tunnelling, diffusion or count of equivalent paths. Where two fragments meet, a constant is per site, and is to be multiplied by both coverages. The adsorbate's atoms vibrate harmonically on a rigid slab, with imaginary modes and those under 50 cm⁻¹ raised to that, which understates the entropy of what is loosely bound.", "°C": [200, 300, 400], "forward": {"rev-vdW-DF2_zero_point_change_to_the_top_eV": -0.14, "rev-vdW-DF2_prefactor_over_the_top_at_300_°C_per_s": "8.0e+12", "log10_rate_constant_per_s": {"rev-vdW-DF2": [-2.9, -0.1, 1.8], "r²SCAN+rVV10": [-4.1, -1.1, 1.1], "optB88-vdW": [-3.3, -0.4, 1.6], "RPBE": [-2.9, -0.1, 1.8], "range": [1.2, 1.0, 0.7], "range_without_RPBE": [1.2, 1.0, 0.7]}}, "backward": {"rev-vdW-DF2_zero_point_change_to_the_top_eV": -0.17, "rev-vdW-DF2_prefactor_over_the_top_at_300_°C_per_s": "5.3e+12", "log10_rate_constant_per_s": {"rev-vdW-DF2": [-0.2, 2.1, 3.7], "r²SCAN+rVV10": [-3.1, -0.3, 1.7], "optB88-vdW": [-0.4, 1.9, 3.6], "RPBE": [-0.2, 2.1, 3.7], "range": [2.9, 2.4, 2.0], "range_without_RPBE": [2.9, 2.4, 2.0]}}}, "in_rev-vdW-DF2": {"apart": {"cyclo[C(C)CHCHCHCH]*": "C to 3 Ir; C to 1 Ir (×4)", "O*": "O to 2 Ir", "cyclo[C(C)CCHCHCH]*": "C to 3 Ir; C to 1 Ir (×4); C to 2 Ir", "OH*": "O to 2 Ir"}, "along_the_path": {"before": {"eV_against_the_top_on_the_structures_mesh": -0.96, "parting_C3–H4_Å": 1.09, "forming_H4–O11_Å": 2.41, "bonded": "C to 3 Ir; C to 1 Ir (×4); O to 1 Ir"}, "top": {"eV_against_the_top_on_the_structures_mesh": 0.0, "parting_C3–H4_Å": 1.52, "forming_H4–O11_Å": 1.13, "bonded": "C to 3 Ir; C to 1 Ir (×4); O to 1 Ir"}, "after": {"eV_against_the_top_on_the_structures_mesh": -0.04, "parting_C3–H4_Å": 1.93, "forming_H4–O11_Å": 1.01, "bonded": "C to 3 Ir; C to 1 Ir (×4); O to 1 Ir"}}, "at_the_top": {"bonds_to_the_slab_Å": {"C1–Ir(s)": [1.99, 2.05, 2.08], "C3–Ir(s)": [2.06], "C5–Ir(s)": [2.26], "C7–Ir(s)": [2.25], "C9–Ir(s)": [2.12], "O11–Ir(s)": [1.86]}, "own_bonds_Å": {"C1–C2": 1.44, "C2–C3": 1.46, "C3–C5": 1.45, "C5–C7": 1.48, "C2–C9": 1.48, "C7–C9": 1.44}, "bader_charge_e": -0.99, "bader_charges_e": {"C1": -0.35, "C2": -0.01, "C3": -0.24, "C5": -0.09, "C7": -0.08, "C9": -0.1, "O11": -0.85}, "work_function_eV": {"clean": 5.53, "with_it": 5.08}, "d_band_centre_of_the_bonded_atoms_when_clean_eV": -2.07, "largest_move_of_a_slab_atom_Å": 0.14, "wavenumbers_cm-1": "709i 140 156 197 239 301 380 414 463 515 552 600 637 725 762 780 785 801 857 941 965 994 1040 1092 1171 1207 1263 1275 1296 1341 3094 3106 3118", "structure_Å": "C1 0.00 0.00 0.16; C2 -0.58 -0.66 1.31; C3 -1.96 -0.52 1.75; H4 -3.08 0.51 1.87; C5 -2.35 -1.84 2.21; H6 -3.27 -2.07 2.74; C7 -1.16 -2.71 2.26; H8 -1.10 -3.60 2.88; C9 -0.03 -1.93 1.82; H10 1.02 -2.08 2.08; O11 -4.10 0.97 1.75; Ir(s) -1.30 0.54 -1.33; Ir(s) 0.85 -1.22 -1.29; Ir(s) 1.20 1.40 -0.59; Ir(s) -2.75 -1.34 0.04; Ir(s) -0.59 -3.06 0.11; Ir(s) -4.82 0.49 0.09"}}, "run_times": ["a search for a fragment's poses with the learned potential PET-MAD (82 atoms): 591 s on 16 vCPUs (AMD EPYC).", "a search for a step's saddles with the learned potential PET-MAD (83 atoms): 1,916 s on 16 vCPUs (AMD EPYC).", "rev-vdW-DF2 search for a saddle and its ends in our DFT code, with the learned potential PET-MAD choosing the steps (83 atoms): 718 s on 16 vCPUs (Intel Xeon).", "rev-vdW-DF2 relaxation of a slab in our DFT code (72 atoms): 37 s on 16 vCPUs (AMD EPYC).", "rev-vdW-DF2 single point on a slab in our DFT code, with a search for lower electronic states, 3 runs (72 to 83 atoms): 23 to 855 s each on 16 vCPUs (AMD EPYC, Intel Xeon).", "r²SCAN+rVV10 single point on a slab in our DFT code, with a search for lower electronic states, 2 runs (72 to 83 atoms): 120 to 444 s each on 16 vCPUs (AMD EPYC, Intel Xeon).", "optB88-vdW single point on a slab in our DFT code, with a search for lower electronic states, 2 runs (72 to 83 atoms): 48 to 199 s each on 16 vCPUs (AMD EPYC, Intel Xeon).", "RPBE single point on a slab in our DFT code, with a search for lower electronic states, 2 runs (72 to 83 atoms): 37 to 59 s each on 16 vCPUs (AMD EPYC).", "searches for saddles and their ends with a learned potential, and not DFT (83 atoms): 24 s on one shared H100.", "rev-vdW-DF2 force constants of an adsorbate by finite differences in our DFT code, 2 runs (83 atoms): 567 to 621 s each on 16 vCPUs (AMD EPYC)."]}